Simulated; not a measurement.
{"formula": "Rb3Sb", "space_group": "P6_3/mmc", "property": "Seebeck coefficient against doping and temperature", "of": {"carriers": "electrons"}, "method": {"name": "Boltzmann equation at a constant relaxation time, on HSE06's bands with spin–orbit coupling, as our own script fitted them to its levels and r²SCAN's", "program": "The DFT code and BoltzTraP2 26.3.1", "known_error": "In our tests on 16 doped crystals with gaps under 1 eV in r²SCAN, it missed 66 measured coefficients by 20 μV/K in the median, and nine in ten by under 70. Our checks add no k-points between the lines that a note describes, so a value can occasionally be off by several times what they show, above all where many bands cross near an edge, as in a supercell."}, "notes": ["Each mass is that of one parabolic band with as many electrons and the same conductivity or Seebeck coefficient. Those are of the electrons alone, and count the undoped crystal's own among them.", "The values without an axis are for grains of all orientations side by side.", "While one sign of carrier conducts, the coefficient depends on how the relaxation time changes with energy, and not on its length. The second set of values has scattering in proportion to the density of states, which in doped crystals missed measurements by more, nearly always falling short, and sometimes had the wrong sign.", "The highest power factor is sought among the dopings of 10¹⁷ to 10²¹ per cm³ that give the coefficient the carriers' own sign, and leave the Fermi level within 0.5 eV of the gap.", "Doping only moves the Fermi level in the static crystal's bands, which is crude at 10²¹ per cm³. Phonon drag and polarons are left out, and whether the crystal can be so doped or so heated isn't calculated."], "caution": "Some of these results are doubtful; see the notes after them.", "structure": {"cell": {"a": 6.306, "c": 11.124}, "sites": [["Rb", "2b", 0, 0, 0.25], ["Rb", "4f", "1/3", "2/3", 0.5837], ["Sb", "2c", "1/3", "2/3", 0.25]], "relaxed_in": "r²SCAN+rVV10", "starting_structure": "a calculated one from the Materials Project"}, "values": {"net_doping_per_cm3": [1e+18, 1e+19, 1e+20, 1e+21], "seebeck_coefficient_microvolt_per_K": {"300 K": [-260, -99, -28, null], "600 K": [-343, -171, -56, null], "900 K": [-272, -213, -83, null]}, "seebeck_coefficient_with_scattering_by_density_of_states_microvolt_per_K": {"300 K": [-210, -60, -8, null], "600 K": [-288, -117, -19, null], "900 K": [-230, -154, -32, null]}, "seebeck_coefficient_by_axis_microvolt_per_K": {"a": {"300 K": [-261, -100, -28, null], "600 K": [-344, -172, -57, null], "900 K": [-273, -214, -84, null]}, "c": {"300 K": [-258, -98, -27, null], "600 K": [-341, -169, -55, null], "900 K": [-270, -211, -81, null]}}, "conductivity_over_relaxation_time_1e18_per_ohm_m_s": {"300 K": [0.17, 1.5, 11, null], "600 K": [0.16, 1.4, 11, null], "900 K": [0.57, 1.4, 10, null]}, "conductivity_over_relaxation_time_by_axis_1e18_per_ohm_m_s": {"a": {"300 K": [0.15, 1.4, 10, null], "600 K": [0.15, 1.3, 9.8, null], "900 K": [0.52, 1.3, 9.6, null]}, "c": {"300 K": [0.2, 1.8, 13, null], "600 K": [0.2, 1.7, 12, null], "900 K": [0.67, 1.7, 12, null]}}, "undoped_seebeck_coefficient_microvolt_per_K": {"600 K": -410, "900 K": -276}, "undoped_seebeck_coefficient_with_scattering_by_density_of_states_microvolt_per_K": {"600 K": -394, "900 K": -240}, "undoped_seebeck_coefficient_by_axis_microvolt_per_K": {"a": {"600 K": -411, "900 K": -277}, "c": {"600 K": -408, "900 K": -275}}, "undoped_conductivity_over_relaxation_time_1e18_per_ohm_m_s": {"600 K": 0.048, "900 K": 0.51}, "undoped_conductivity_over_relaxation_time_by_axis_1e18_per_ohm_m_s": {"a": {"600 K": 0.044, "900 K": 0.46}, "c": {"600 K": 0.058, "900 K": 0.6}}, "undoped_carriers_of_each_sign_per_cm3": {"600 K": 3.1e+17, "900 K": 3.6e+18}, "fermi_level_above_the_conduction_band_bottom_eV": {"300 K": [-0.01, 0.09, 0.38, null], "600 K": [-0.07, 0.07, 0.37, null], "900 K": [-0.06, 0.03, 0.35, null]}, "conductivity_mass_in_electron_masses": {"300 K": [0.17, 0.18, 0.26, null], "600 K": [0.19, 0.2, 0.26, null], "900 K": [0.21, 0.21, 0.27, null]}, "seebeck_mass_in_electron_masses": {"300 K": [0.16, 0.17, 0.2, null], "600 K": [0.17, 0.17, 0.2, null], "900 K": [0.18, 0.18, 0.21, null]}, "highest_power_factor_over_relaxation_time_1e10_W_per_m_K2_s": {"300 K": 1.6, "600 K": 4.3, "900 K": 7.8}, "doping_at_that_power_factor_per_cm3": {"300 K": 6e+18, "600 K": 2e+19, "900 K": 4e+19}, "seebeck_coefficient_at_that_power_factor_microvolt_per_K": {"300 K": -133, "600 K": -133, "900 K": -132}, "gap_of_these_bands_eV": 0.59}, "ground_state": {"method": "r²SCAN+rVV10", "program": "dft", "energy_above_hull_meV_per_atom": 0, "magnetic_order": "none"}, "notes_on_the_results": {"notes": ["The bands are r²SCAN's, corrected by a fit to HSE06's own levels at 36 k-points. Near the edges the fit misses a point that is left out of it by about 5 meV, on average.", "The bands have a gap of 0.59 eV, against a gap of 0.45 eV in r²SCAN with spin–orbit coupling.", "Within 0.3 eV of their bottom, the conduction bands have minima at Γ (one valley).", "The sums count the calculated bands' states within 1.2 eV of the band edges, with BoltzTraP2's limit on the Fermi function's argument (fd._FD_XMAX) set to 60. For the second set, our script finds the mean squared velocity at each energy in bins of 0.005 meV, on up to eight randomly shifted k-meshes.", "BoltzTraP2 interpolated the bands from 135 k-points that symmetry leaves distinct, and misses further points near the edges by about 1 meV. The crystal's lattice planes lie up to 11.1 Å apart, so each k-point near a band edge was put on a line of 16 across the zone, at right angles to those planes. As a check, the sums were repeated with lines of half as many, and with a Fourier series that is smoother from one line to the next, each time with other random shifts. That changes the given tables of Seebeck coefficients and conductivities by 3% or less, with a coefficient's size taken as at least 86 μV/K and at most 500.", "The undoped crystal's own electrons and holes change the coefficient by 10 μV/K or more up to 10¹⁸ per cm³ at 600 K and up to 10¹⁸ at 900 K, and the second set's often at heavier doping and lower temperature too. Those values hang on the gap, and on giving electrons and holes the same relaxation time.", "The undoped values hang on the gap, and the coefficient above all on the assumption that electrons and holes have the same relaxation time. At 300 K so few carriers cross the gap that they aren't given.", "A null Seebeck coefficient at one doping is where the Fermi level would lie over 0.5 eV beyond the gap, which wasn't calculated.", "The remaining notes are on the crystal's structure and ground state.", "In r²SCAN+rVV10, a gap as narrow as this crystal's is often half the real one, or less."]}, "run_times": {"this_property": ["r²SCAN single point, 2 runs (8 atoms): 7 s (32 k-points) and 16 s (144 k-points) on 4 vCPUs (AMD EPYC).", "r²SCAN single point with band energies, 2 runs (8 atoms, 75 k-points): 15 s (bands at 39 k-points) and 23 s (bands at 56 k-points) on 4 vCPUs (AMD EPYC).", "r²SCAN+SOC single point with band energies, 5 runs (8 atoms, 75 k-points): from 7 s (bands at 6 k-points) to 17 s (bands at 54 k-points) on 16 vCPUs, summing to 51 s.", "Gaussian-process model of a hybrid's correction to the bands, 3 runs: 1 to 2 s each on 4 vCPUs (AMD EPYC), summing to 5 s.", "HSE06+SOC single point with band energies, 2 runs (8 atoms, 18 k-points, light settings): 1.9 min (bands at 12 k-points) and 2.6 min (bands at 18 k-points) on 16 vCPUs (AMD EPYC).", "r²SCAN+SOC single point with band energies (8 atoms, 75 k-points, bands at 93 k-points): 50 s on 16 vCPUs (Intel Xeon).", "BoltzTraP2, band interpolation and Boltzmann transport, 3 runs (8 atoms, 8 bands): from 7 s (99 irreducible k-points) to 11 s (135 irreducible k-points) on 4 vCPUs (AMD EPYC), summing to 27 s.", "BoltzTraP2, band interpolation and search for valleys (8 atoms, 8 bands, 48 irreducible k-points): 3 s on 4 vCPUs (AMD EPYC).", "Together these used 1.8 vCPU-hours."]}}